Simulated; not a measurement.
{"formula": "RbSc3F10", "space_group": "Pmma", "property": "phonon spectrum", "method": {"name": "harmonic phonons by finite displacements in r²SCAN", "program": "Our DFT code for the forces and phonopy 4.13 for the interpolation, with our own scripts for the force constants and sums", "known_error": "In our tests of r²SCAN, 11 of 136 crystals with a measured structure had an imaginary mode, and in 7 crystals whose lowest mode was at 20i to 73i cm⁻¹, VASP's lay within 9 cm⁻¹ of it."}, "notes": ["The force constants are from frozen waves at 8 distinct wavevectors, on a superlattice that is at least 13 Å across.", "The LO–TO splitting is from Born charges and ε∞ found by perturbation theory in our DFT code with r²SCAN.", "The optical frequencies at Γ are without the shift of the longitudinal modes.", "The zone's boundary is listed only where a wave doubles the cell.", "The dispersion's lines are in the reciprocal axes of the conventional cell, and run from Γ up to the wave that doubles the primitive cell. A point with * is interpolated, which is least sure for the lowest branches, and can make a real mode imaginary. At ζ = 0 the longitudinal modes have their shift for that direction.", "A negative frequency is an imaginary one.", "Wavevectors q are in the reciprocal axes of the conventional cell.", "The remaining notes are on the crystal's structure and ground state.", "The gap of a halide in r²SCAN is typically 25 to 35% too narrow, by our tests."], "caution": "Some of these results are doubtful; see the notes after them.", "values": {"has_imaginary_modes": true, "most_imaginary_frequency_cm-1": -18, "most_imaginary_at": "q = (0, 1/2, 0)", "highest_frequency_cm-1": 654, "optical_frequencies_at_gamma_cm-1": [-16, 31, 43, 52, 64, 68, 72, 74, 78, 85, 90, 91, 102, 110, 110, 114, 122, 123, 129, 130, 131, 139, 149, 158, 163, 167, 169, 171, 174, 176, 186, 195, 195, 198, 215, 220, 227, 228, 236, 237, 252, 263, 270, 288, 290, 295, 297, 308, 310, 330, 333, 337, 354, 359, 361, 371, 373, 377, 384, 396, 400, 416, 424, 429, 449, 452, 458, 458, 463, 465, 465, 467, 468, 473, 475, 488, 556, 563, 577, 581, 597], "highest_longitudinal_frequency_at_gamma_cm-1": 649, "frequencies_at_zone_boundary_cm-1": {"q = (0, 1/2, 0)": [-18, 19, 36, 45, 51, 55, 56, 62, 64, 78, 83, 84, 87, 108, 108, 112, 118, 119, 121, 131, 135, 136, 136, 141, 153, 158, 158, 160, 161, 161, 172, 183, 192, 196, 196, 208, 208, 214, 216, 223, 238, 239, 240, 240, 246, 253, 265, 288, 294, 305, 310, 316, 319, 338, 346, 350, 357, 379, 379, 383, 391, 393, 395, 427, 428, 429, 433, 434, 445, 446, 447, 451, 461, 464, 474, 482, 482, 485, 518, 561, 563, 589, 605, 654], "q = (0, 0, 1/2)": [31, 33, 36, 42, 46, 56, 58, 68, 76, 82, 87, 91, 99, 100, 107, 108, 114, 120, 133, 138, 138, 144, 144, 146, 147, 159, 168, 169, 170, 173, 174, 176, 176, 178, 180, 193, 199, 206, 209, 213, 217, 226, 230, 236, 240, 240, 253, 259, 263, 264, 287, 340, 348, 352, 354, 358, 370, 376, 382, 400, 403, 405, 416, 416, 428, 431, 437, 445, 446, 448, 455, 462, 464, 464, 474, 479, 486, 496, 548, 568, 578, 582, 583, 585], "q = (1/2, 0, 0)": [31, 31, 47, 47, 53, 53, 63, 63, 71, 71, 75, 75, 96, 96, 97, 97, 109, 109, 112, 112, 114, 114, 127, 127, 165, 165, 166, 166, 170, 170, 190, 190, 190, 190, 204, 204, 221, 221, 228, 228, 233, 233, 283, 283, 292, 292, 295, 295, 302, 302, 305, 305, 324, 324, 335, 335, 350, 350, 365, 365, 367, 367, 382, 382, 385, 385, 434, 434, 452, 452, 456, 456, 471, 471, 476, 476, 479, 479, 578, 578, 597, 597, 616, 616], "q = (0, 1/2, 1/2)": [32, 43, 49, 56, 57, 62, 66, 76, 79, 83, 87, 87, 96, 103, 103, 109, 109, 115, 118, 120, 130, 132, 140, 151, 152, 153, 156, 162, 163, 166, 169, 182, 184, 202, 202, 208, 211, 212, 217, 223, 233, 233, 241, 249, 265, 271, 282, 285, 288, 299, 301, 312, 317, 321, 323, 352, 355, 359, 368, 390, 398, 404, 404, 409, 416, 420, 427, 428, 444, 444, 449, 464, 464, 465, 466, 471, 483, 531, 563, 573, 579, 587, 593, 594], "q = (1/2, 1/2, 0)": [32, 32, 46, 46, 63, 63, 70, 70, 70, 70, 86, 86, 98, 98, 102, 102, 119, 119, 120, 120, 130, 130, 135, 135, 170, 170, 178, 178, 181, 181, 189, 189, 192, 192, 205, 205, 221, 221, 225, 225, 238, 238, 249, 249, 286, 286, 298, 298, 299, 299, 319, 319, 325, 325, 335, 335, 350, 350, 359, 359, 384, 384, 390, 390, 393, 393, 429, 429, 432, 432, 454, 454, 459, 459, 476, 476, 489, 489, 579, 579, 589, 589, 637, 637], "q = (1/2, 0, 1/2)": [33, 33, 52, 52, 71, 71, 71, 71, 75, 75, 96, 96, 101, 101, 112, 112, 118, 118, 128, 128, 139, 139, 143, 143, 153, 153, 169, 169, 178, 178, 183, 183, 196, 196, 196, 196, 214, 214, 217, 217, 226, 226, 242, 242, 245, 245, 271, 271, 306, 306, 309, 309, 343, 343, 344, 344, 354, 354, 365, 365, 390, 390, 392, 392, 424, 424, 440, 440, 447, 447, 448, 448, 462, 462, 481, 481, 490, 490, 580, 580, 591, 591, 604, 604], "q = (1/2, 1/2, 1/2)": [36, 36, 60, 60, 65, 65, 70, 70, 91, 91, 91, 91, 93, 93, 111, 111, 113, 113, 129, 129, 131, 131, 143, 143, 144, 144, 175, 175, 176, 176, 192, 192, 196, 196, 213, 213, 216, 216, 225, 225, 245, 245, 267, 267, 294, 294, 295, 295, 296, 296, 309, 309, 317, 317, 338, 338, 339, 339, 347, 347, 365, 365, 392, 392, 406, 406, 416, 416, 448, 448, 456, 456, 470, 470, 472, 472, 504, 504, 585, 585, 603, 603, 604, 604]}, "dispersion_cm-1": {"(ζ, 0, 0)": {"ζ = 0": [-11, 0, 0, 0, 31, 43, 52, 64, 72, 73, 74, 78, 85, 90, 91, 102, 110, 110, 114, 122, 123, 130, 131, 131, 139, 149, 158, 163, 167, 169, 171, 174, 180, 186, 195, 195, 198, 215, 220, 227, 228, 237, 252, 263, 263, 288, 288, 290, 295, 297, 308, 310, 330, 333, 337, 354, 359, 361, 371, 373, 379, 384, 396, 400, 416, 424, 438, 449, 452, 458, 458, 465, 465, 465, 468, 473, 475, 488, 556, 563, 577, 581, 597, 635], "ζ = 1/4*": [22, 25, 32, 40, 44, 55, 60, 65, 66, 69, 76, 82, 84, 89, 93, 105, 106, 108, 115, 120, 121, 125, 130, 138, 141, 153, 161, 167, 170, 177, 178, 179, 188, 193, 197, 198, 205, 219, 227, 231, 235, 241, 245, 252, 275, 287, 290, 294, 299, 304, 306, 313, 327, 334, 336, 353, 356, 361, 367, 371, 377, 380, 383, 385, 393, 425, 430, 437, 451, 453, 456, 457, 467, 470, 471, 476, 476, 484, 564, 581, 584, 589, 600, 631], "ζ = 1/2": [31, 31, 47, 47, 53, 53, 63, 63, 71, 71, 75, 75, 96, 96, 97, 97, 109, 109, 112, 112, 114, 114, 127, 127, 165, 165, 166, 166, 170, 170, 190, 190, 190, 190, 204, 204, 221, 221, 228, 228, 233, 233, 283, 283, 292, 292, 295, 295, 302, 302, 305, 305, 324, 324, 335, 335, 350, 350, 365, 365, 367, 367, 382, 382, 385, 385, 434, 434, 452, 452, 456, 456, 471, 471, 476, 476, 479, 479, 578, 578, 597, 597, 616, 616]}, "(0, ζ, 0)": {"ζ = 0": [-16, 0, 0, 0, 31, 52, 55, 64, 68, 72, 74, 78, 85, 90, 91, 102, 110, 110, 114, 123, 123, 129, 130, 131, 139, 150, 158, 163, 169, 171, 174, 175, 176, 186, 195, 195, 198, 215, 220, 227, 228, 236, 252, 263, 270, 274, 288, 290, 295, 297, 308, 310, 331, 333, 337, 354, 359, 361, 371, 377, 384, 396, 400, 416, 424, 429, 444, 449, 452, 458, 463, 465, 465, 467, 468, 473, 475, 488, 516, 556, 563, 581, 597, 649], "ζ = 1/4*": [-16, 22, 29, 34, 49, 54, 64, 64, 69, 72, 81, 86, 89, 96, 97, 109, 112, 115, 120, 122, 123, 132, 135, 136, 149, 149, 152, 152, 166, 167, 171, 180, 186, 187, 201, 204, 205, 205, 226, 231, 232, 237, 241, 247, 257, 261, 268, 286, 308, 308, 311, 318, 331, 334, 341, 345, 367, 369, 371, 377, 381, 390, 395, 426, 427, 429, 441, 446, 448, 450, 454, 461, 462, 464, 472, 472, 480, 485, 520, 558, 563, 584, 602, 651], "ζ = 1/2": [-18, 19, 36, 45, 51, 55, 56, 62, 64, 78, 83, 84, 87, 108, 108, 112, 118, 119, 121, 131, 135, 136, 136, 141, 153, 158, 158, 160, 161, 161, 172, 183, 192, 196, 196, 208, 208, 214, 216, 223, 238, 239, 240, 240, 246, 253, 265, 288, 294, 305, 310, 316, 319, 338, 346, 350, 357, 379, 379, 383, 391, 393, 395, 427, 428, 429, 433, 434, 445, 446, 447, 451, 461, 464, 474, 482, 482, 485, 518, 561, 563, 589, 605, 654]}, "(0, 0, ζ)": {"ζ = 0": [-16, 0, 0, 0, 31, 43, 53, 64, 68, 72, 74, 85, 90, 90, 93, 102, 110, 114, 121, 122, 123, 129, 130, 131, 139, 149, 159, 163, 167, 169, 171, 174, 176, 191, 195, 198, 202, 215, 220, 227, 228, 236, 237, 252, 263, 270, 288, 295, 297, 298, 308, 310, 330, 333, 337, 354, 360, 361, 371, 373, 377, 396, 398, 416, 424, 429, 449, 452, 458, 458, 463, 465, 465, 467, 468, 473, 475, 476, 556, 563, 577, 581, 591, 597], "ζ = 1/4*": [18, 29, 30, 34, 46, 48, 58, 63, 68, 80, 81, 88, 91, 98, 100, 102, 111, 119, 126, 126, 132, 136, 139, 143, 146, 147, 154, 167, 168, 170, 173, 173, 180, 181, 192, 195, 208, 208, 210, 226, 227, 234, 236, 247, 249, 251, 262, 268, 276, 277, 296, 333, 337, 349, 356, 359, 367, 368, 373, 385, 389, 396, 407, 416, 427, 429, 448, 451, 451, 454, 459, 460, 463, 464, 475, 476, 479, 485, 559, 565, 568, 583, 589, 591], "ζ = 1/2": [31, 33, 36, 42, 46, 56, 58, 68, 76, 82, 87, 91, 99, 100, 107, 108, 114, 120, 133, 138, 138, 144, 144, 146, 147, 159, 168, 169, 170, 173, 174, 176, 176, 178, 180, 193, 199, 206, 209, 213, 217, 226, 230, 236, 240, 240, 253, 259, 263, 264, 287, 340, 348, 352, 354, 358, 370, 376, 382, 400, 403, 405, 416, 416, 428, 431, 437, 445, 446, 448, 455, 462, 464, 464, 474, 479, 486, 496, 548, 568, 578, 582, 583, 585]}}, "density_of_states": {"bin_width_cm-1": 40, "percent_of_modes": [3, 9, 10, 10, 10, 9, 6, 5, 6, 8, 5, 10, 2, 0, 5, 2, 0], "percent_imaginary": "<0.1"}, "mean_frequency_cm-1": null, "zero_point_energy_meV_per_atom": null, "vibrational_entropy_J_per_K_mol_atoms": null, "isochoric_heat_capacity_J_per_K_mol_atoms": null}, "structure": {"cell": {"a": 7.921, "b": 7.587, "c": 6.605}, "sites": [["Rb", "2e", 0.25, 0, 0.0145], ["Sc", "2b", 0, 0.5, 0], ["Sc", "4h", 0, 0.2299, 0.5], ["F", "2d", 0, 0.5, 0.5], ["F", "2f", 0.25, 0.5, 0.0745], ["F", "4i", 0.0215, 0, 0.677], ["F", "4k", 0.25, 0.2193, 0.4381], ["F", "8l", 0.0467, 0.3044, 0.8024]], "relaxed_in": "r²SCAN", "starting_structure": "a calculated one from the Materials Cloud three-dimensional crystals database, as copied in the data set Massive Atomic Diversity"}, "ground_state": {"method": "r²SCAN", "program": "our DFT code", "energy_above_hull_meV_per_atom": 2, "magnetic_order": "none"}, "notes_on_the_results": {"notes": ["There are imaginary modes at 2 of the 8 wavevectors that were calculated. The lowest calculated mode is 18i cm⁻¹ at q = (0, 1/2, 0). It has 71% of its kinetic energy on F and 29% on Sc, and moves the atoms mostly along a. F moves furthest. So the crystal would probably distort at 0 K, unless zero-point motion prevents it. Heat can make such a structure stable, which harmonic phonons can't show.", "The sums over the modes don't count as values, since they need every mode to be real. With every imaginary mode taken as a real one of the same size, the sums over the zone give a mean frequency of 270 cm⁻¹, a zero-point energy of 50.2 meV per atom, and at 298 K an entropy of 26.1 and a heat capacity of 21.1 J/(K·mol of atoms)."]}, "run_times": {"this_property": ["Our DFT code, r²SCAN single point (28 atoms, 32 k-points): 25 s on 4 vCPUs (AMD EPYC).", "Our DFT code, r²SCAN single point, 118 runs: from 8 s (28 atoms, 32 k-points) to 32 s (56 atoms, 16 k-points) on 16 vCPUs (AMD EPYC), summing to 36 min.", "Our DFT code, r²SCAN DFPT permittivity and Born charges with their ground state (28 atoms, 36 k-points, further k-points of its own for the field's response): 34 s on 16 vCPUs (AMD EPYC).", "phonopy, phonon spectrum and thermal properties from given force constants (28 atoms): 6 s on 4 vCPUs (AMD EPYC).", "phonopy, phonon density of states from given force constants (28 atoms): 2 s on 4 vCPUs (AMD EPYC).", "phonopy, phonon dispersion from given force constants (28 atoms): 2 s on 4 vCPUs (AMD EPYC).", "Together these used 9.8 vCPU-hours."]}}